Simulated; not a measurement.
{"formula": "FeSO4·2H2O", "space_group": "Pccn", "property": "refractive index and optical absorption", "method": {"name": "r²SCAN+U by independent particles, moved to HSE06's gap, without excitons, local fields, phonons or spin–orbit coupling", "program": "dft", "known_error": "We have no test on magnets, and in our tests on 54 other crystals with direct gaps over 1.2 eV, it missed the refractive index measured below the gap by 3% on average."}, "notes": ["In a magnet one shift for all transitions is crude, and those within an ion's own shell, which colour many such crystals, are missing.", "The onsets share the error of HSE06's gap. In our tests on 44 magnetic insulators of 3d metals, HSE06 missed the measured gap, mostly an edge of absorption, by 0.7 eV on average, and was usually too wide.", "The remaining notes are on the crystal's structure and ground state.", "In our tests on oxides, the gap in r²SCAN with a U missed measured ones by 0.5 eV on average, and was about as often too wide as too narrow.", "r²SCAN+U can choose the wrong magnetic order, or give one to a crystal that really has none."], "caution": "Some of these results are doubtful; see the notes after them.", "structure": {"cell": {"a": 5.879, "b": 8.548, "c": 8.866}, "sites": [["Fe", "4a", 0, 0, 0], ["H", "8e", 0.0865, 0.6467, 0.0028], ["H", "8e", 0.1358, 0.5937, 0.1699], ["S", "4c", 0.25, 0.25, 0.2318], ["O", "8e", 0.0508, 0.2071, 0.1359], ["O", "8e", 0.1896, 0.1137, 0.8251], ["O", "8e", 0.1894, 0.5879, 0.0671]], "relaxed_in": "r²SCAN+U (U = 2.5 eV on Fe)", "starting_structure": "a calculated one from the Materials Cloud three-dimensional crystals database, as copied in the data set Massive Atomic Diversity"}, "values": {"refractive_index_at_long_wavelengths": 1.62, "electronic_permittivity": 2.62, "refractive_index_at_589_nm": 1.63, "refractive_index_at_589_nm_by_polarisation": {"along a": 1.62, "along b": 1.63, "along c": 1.65}, "birefringence_at_long_wavelengths": 0.021, "birefringence_at_589_nm": 0.022, "abbe_number": 63, "onset_of_direct_absorption_at_1_per_μm_eV": 5.59, "onset_above_band_gap_eV": 1.32, "onset_of_direct_absorption_at_10_per_μm_eV": 6.49, "direct_absorption_at_589_nm_per_μm": 0, "efficiency_of_an_ideal_solar_cell_0.5_μm_thick_by_direct_absorption_percent": 0.0}, "ground_state": {"method": "r²SCAN+U", "program": "dft", "energy_above_hull_meV_per_atom": 21, "magnetic_order": "antiferromagnetic"}, "notes_on_the_results": {"notes": ["Every transition is moved up by 0.70 eV, which makes the least direct gap 4.27 eV, as in HSE06. That is also its band gap.", "The transition across r²SCAN+U's least direct gap, at Γ, is forbidden or nearly so: its Kane energy 2|p|²/m is under 0.01 eV. No transition at that point up to 3.0 eV higher has a mean Kane energy of 1 eV.", "Direct absorption that is under 1 per μm, but can still matter in a thick piece, begins at the least direct gap of 4.27 eV.", "Some polarisation reaches 1 per μm at 5.00 eV, but from 5.07 to 5.57 eV none does, and only at 6.02 eV do they all. By axis, it is first reached at 6.02 eV along a, 5.59 eV along b and 5.00 eV along c. In between, the strongest absorption falls back to 0.02 per μm, at 5.16 eV.", "Up to 11 eV, the mean ε₂, smoothed by 0.1 eV, has peaks of 0.60 at 7.3 eV and 2.7 at 10.4 eV.", "A weaker band lies below the main absorption, and the onset at 1 per μm may be either's."]}, "run_times": {"this_property": ["HSE06 single point (48 atoms, 16 k-points, spin-polarised): 82 s on 16 vCPUs (AMD EPYC).", "r²SCAN+U single point with independent-particle optics, 2 runs (48 atoms, 90 k-points, spin-polarised): 95 s (1 k-point for the optics, 91 empty bands) and 42 min (132 empty bands, k·p interpolation between the k-points) on 16 vCPUs (AMD EPYC).", "Together these used 12 vCPU-hours."]}}